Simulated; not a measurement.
{"formula": "MnCoP6", "space_group": "C2/m", "property": "Bader charges", "method": {"name": "r²SCAN, with Bader's analysis of the density", "program": "our DFT code", "known_error": "In our tests on over 100 crystals, our DFT code's and VASP's mean charges of an element differed by 0.01 e in the median, and by about 0.3 e at most, in perchlorates, where our DFT code's match a calculation with all the electrons."}, "notes": ["Sites are numbered by element in the order of the structure's list, and are given only where an element's atoms differ by 0.05 e or more.", "A Bader charge is not an oxidation state: in a salt it's usually smaller, and in an alloy it also counts how the atoms share the space.", "Our own script averages the atoms' charges, and gives any maximum of the density on a bond between two like atoms of a non-metal or metalloid to those atoms.", "Electrons between the atoms, as in an electride, count as an atom's unless the density has a maximum there.", "The remaining notes are on the crystal's structure and ground state.", "r²SCAN puts the magnetic metals Cr, Fe and Co too low in energy beside many of their compounds, so one that has been made can seem unstable, most of all where that element is among its competing phases.", "r²SCAN can give a metal moments that are too large, or that the real one lacks, and can choose the wrong order."], "values": {"mean_charges_e": {"Mn": 0.8, "Co": 0.22, "P": -0.17}, "charges_of_unlike_sites_e": {"P1": -0.29, "P2": -0.05, "P3": -0.17, "P4": -0.17}, "mean_basin_volumes_Å3": {"Mn": 10.2, "Co": 10.4, "P": 16.5}}, "structure": {"cell": {"a": 10.991, "b": 7.777, "c": 7.865, "beta": 134.49}, "sites": [["Mn", "4e", 0.25, 0.25, 0], ["Co", "4f", 0.25, 0.25, 0.5], ["P", "4i", 0.1429, 0, 0.7824], ["P", "4i", 0.1529, 0, 0.5081], ["P", "8j", 0.0067, 0.357, 0.3592], ["P", "8j", 0.1427, 0.1499, 0.1493]], "relaxed_in": "r²SCAN", "starting_structure": "a calculated one from the Alexandria database"}, "ground_state": {"method": "r²SCAN", "program": "our DFT code", "energy_above_hull_meV_per_atom": 63, "magnetic_order": "ferromagnetic"}, "run_times": {"this_property": ["Our DFT code, r²SCAN single point with Bader charges (16 atoms, 480 k-points, spin-polarised): 2.4 min on 16 vCPUs (Intel Xeon)."]}}